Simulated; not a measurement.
{"formula": "LaY2As2", "space_group": "P4/mbm", "property": "magnetic ground state among collinear orders", "method": {"name": "r²SCAN+rVV10", "program": "dft", "known_error": "On metals with no moment on V to Ni or in an f shell in our tests, it told rightly whether a magnet has a net moment or is an antiferromagnet in 4 of 7, gave moments to 7 of 18 that have no magnetic order, and made weak magnets' moments several times too large. Its competing phases and elements may have used any of our builds. Put on one zero, their energies agreed within 0.13 meV per atom in nine of ten, but about one magnetic run in fifty ended in another state."}, "notes": ["The moments are spins alone, and a site's is that within a sphere whose radius is about 0.4 of its atom's shortest bond."], "caution": "Some of these results are doubtful; see the notes after them.", "values": {"magnetic_order": "antiferromagnetic", "kind_of_order_is_decided_in_this_method": true, "net_moment_μB_per_formula_unit": 0.0, "site_moments_μB": {"Y": [0.17, -0.17]}, "list_of_orders": [{"order": "the ground state's order (spins opposed in none of the Y–Y pairs at 3.48 Å, all at 3.90 Å and none at 4.29 Å)", "energy_meV_per_magnetic_atom": -27}, {"order": "spins opposed in none of the Y–Y pairs at 3.48 Å, none at 3.90 Å and half at 4.29 Å", "energy_meV_per_magnetic_atom": -18.4}, {"order": "weak moments", "energy_meV_per_magnetic_atom": -12.1}, {"order": "parallel spins (0.1 μB on Y)", "energy_meV_per_magnetic_atom": 0}]}, "structure": {"cell": {"a": 8.029, "c": 3.889}, "sites": [["La", "2a", 0, 0, 0], ["Y", "4h", 0.1526, 0.6526, 0.5], ["As", "4g", 0.3529, 0.8529, 0]], "relaxed_in": "r²SCAN+rVV10", "starting_structure": "a calculated one from the Alexandria database"}, "ground_state": {"method": "r²SCAN+rVV10", "program": "dft", "energy_above_hull_meV_per_atom": 120}, "notes_on_the_results": {"notes": ["By their coarse meshes of k-points, the list's energies can be several meV off.", "Spins are parallel out to 3.47 Å, and opposed in all of the Y–Y pairs at 3.89 Å and in none at 4.31 Å. The spins form alternating (001) layers, 3.9 Å apart. Only some starts reach its moments, and DFT often gives such a metal moments that the real one lacks, so this one's may not be real.", "This is the lowest state found from 12 collinear starts. The list's distances and energies, per Y, are from rougher runs with fewer k-points, on the structure relaxed from parallel spins. With the two compared states relaxed and with the full k-points, this state lies 29 meV per Y below parallel spins. The list leaves out the state without moments, which lies at +2.6."]}}